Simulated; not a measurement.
{"property": "capture of carriers at a defect's level", "host": "silicon", "formula": "Si", "space_group": "Fd-3m", "defect": "Al on a site of Si next to Zn on a site of Si", "symbol": "Al_Si–Zn_Si", "level": "(0/-1)", "series": ["Capture at the levels of Al_Si–Zn_Si in silicon", "Capture at the (0/-1) level of Al_Si in silicon, alone and with a neighbouring defect", "Capture at the (0/-1) level of Zn_Si in silicon, alone and with a neighbouring defect"], "method": "Every value is calculated by DFT, and not measured, in our plane-wave PAW DFT code. Each is under its method's name: the screened hybrid HSE06; DD-r²SCAN, which is r²SCAN with a share of 1/ε∞ = 0.089 of unscreened exact exchange; the middle-range hybrid HISS; or plain r²SCAN, whose gap is too narrow. The cell has 216 sites, on r²SCAN's lattice, with a shifted 2×2×2 k-mesh and smooth cutoffs centred on 300 eV (HSE06 and HISS) and 360 eV (DD-r²SCAN and r²SCAN). Each charge's start came from a search of many sites, shapes and spins in r²SCAN and HSE06, on an earlier build. HSE06 relaxed those starts. To find two states that a downhill path joins, one charge's structure is then given the other charge and relaxed. Each method relaxed both states at those spins, and followed each along the line through the minima, with closed shells kept unpolarised. Lower electronic states were searched for at both minima's structures, and not at the other points. The points take a looser SCF tolerance than the default, which moved a test's energy by under 0.2 meV. Where the carrier leaves its orbital on the defect, the difference of the two curves is extended as a straight line. Levels have Kumagai and Oba's correction (Phys. Rev. B 89, 195205), and count from that method's own band edges. Cross-sections follow Alkauskas, Yan and Van de Walle (Phys. Rev. B 90, 075202), on each method's anharmonic curves. All take HSE06's electron–phonon coupling with the bands within 26 meV of the edge, uncorrected for the cell's charge, and a point charge's Sommerfeld factor at HSE06's harmonic mean mass. That analysis is by our own code. There is no spin–orbit coupling, dispersion term, vibrational entropy or narrowing of the gap by vibrations.", "lab_check": {"result": "This kind missed most of the marks that were set before it was compared with measurements. Only its levels passed. The figures are HSE06's, mostly for Si, Ge and GaN, and no gate oxide or silicon nitride was checked.", "levels": "Passed in HSE06 and DD-r²SCAN, and missed in the other two. 55 of 57 were found, and missed by 0.13 eV on average (10% of the gap), and by up to 0.67. DD-r²SCAN's missed by 0.13, HISS's by 0.18 and r²SCAN's by 0.28. Differences within a host missed by 0.14 eV, which is 90% of their mean size, though those over 0.2 eV had the right sign in 93% of pairs. The only three in oxides (Ga₂O₃ and ZnO) were all about 0.4 eV too shallow (34 to 71% of their depth). HSE06's gaps of GaN and AlN are 8% too narrow, and the other hybrids' 5 to 16% too wide. Oxides' gaps may be further off.", "relaxation_energies": "Missed. 20 were too large by 0.17 eV on average (53% of the measured mean), as an offset and not a factor, and the other hybrids' were larger still. In GaN about 0.07 eV of that comes from how the measured ones are defined. Changes within a host were good to 28%, and those over 0.1 eV had the right sign in 96% of pairs. Ten phonon energies were 37% too low, largely as they leave out the ions beyond the cell.", "light": "Missed. All 16 energies were too low, by 0.45 eV on average (17%; DD-r²SCAN's missed by 12% and HISS's by 11%) and by up to 1.3 in ZnO, though changes over 0.2 eV within a host all had the right sign. Ten widths in GaN were within 11% on average, but their order was unreliable.", "cross_sections": "Missed badly. 30 of 44 got a value. The 16 that release under three times their relaxation energy were off by a median factor of 10, and by up to 10⁵. The other 14 were off by a median factor of about 6,000, and by up to 10¹⁰ or more, nearly all too low, as were all 7 at attractive centres.", "barriers": "Missed. The cross-sections' own had a value for only 11, which missed by 0.02 eV on average, or as much as their size. Of the 16 classical barriers on the curves, 8 were under 0.1 eV, and the rest were 0.12 to 2.3 eV. So a high barrier or a small cross-section here doesn't show that the real capture is slow."}, "known_error": "A random sample, of 69 levels of 25 defects, was repeated in HSE06 in a cell about twice as large, at one k-point. In gaps over 2 eV the levels moved by 0.3% of the gap on average, the relaxation energies by 1.5% of their mean and the barriers by 5% of theirs. In narrower gaps those were 1.3%, 7% and 27%, the last mostly in a few cases. Cross-sections typically moved under twofold, but at worst by over 10⁵ (in Ge). By the later, fuller set of those repeats, about one in nine distances between the minima, and one in seven Huang–Rhys factors, moved by 10% or more. Searching 26 crossings in all coordinates changed their barriers by about 20% of their mean, and lowered 5 by over 0.1 eV. In a small cell, VASP's HSE06 repeated 172 sums of the two relaxation energies to 0.3% of their mean in the wider gaps, and to 0.5% in the narrower. In one more it ended in another electronic state, and was 55% higher. A barrier that rests on an extended curve is rough. Searching 61 defects again, with three times the random moves, found a lower state at 7 of their 183 stable charges (4%).", "definitions": "Q is the mass-weighted distance along the straight line from the higher charge's minimum (x = 0) to the lower's (x = 1). A charge's relaxation energy is its energy at the other's structure above its own minimum. Its phonon energy is from the cell's curvature along Q about that minimum, and its Huang–Rhys factor counts the phonons in its relaxation. A barrier on the curves is the least classical energy at which the two states meet, with the carrier at its band's edge. Tunnelling or a crossing off the line can make a real activation energy far lower, and a repulsive centre's field adds to it. Marcus's is (released − λ)²/4λ, for the mean relaxation energy λ, where the two are within twofold. A capture is inverted if it releases more than the final charge's relaxation energy. Light's energies are vertical ones, between the level and that band's edge. They're given where they lie in the gap and both charges keep the carrier on the defect, and don't show that it glows. A width is at half height, for a Gaussian. It takes one vibration along the line for all those in the cell, and so is narrower than they would give wherever soft and stiff ones both take part. A cross-section is for direct capture by many phonons alone, into one final structure, and is the coefficient over √(3kT/m), with the density-of-states mass. It leaves out capture through excited or hydrogen-like states, other vibrations, Auger capture and light, so a real one can be far larger. The carrier is taken to be in its band, though many oxides trap holes by themselves. A host's atom between the sites, with an empty site beside it, has sometimes just swung aside by about 1 Å, with its bonds whole. A small v is a vacancy.", "notes_with_values_in_HSE06_unless_they_name_another_method": ["Some of these results are doubtful; see the notes after them."], "band_gap_eV": {"HSE06": 1.14, "DD-r²SCAN": 1.15, "HISS": 1.42, "r²SCAN": 0.77}, "level_above_valence_band_eV": {"HSE06": 0.19, "DD-r²SCAN": 0.2, "HISS": 0.29}, "distance_between_the_minima_u½Å": {"HSE06": 0.98, "DD-r²SCAN": 0.71, "HISS": 1.3}, "longest_move_of_an_atom_Å": {"HSE06": 0.06, "DD-r²SCAN": 0.04, "HISS": 0.08}, "states": [{"charge": 0, "net_spin_μB": 1, "structure_in_HSE06": "One Zn lies 0.36 Å from a 4-fold site of Si, with 3 Si at 2.33 to 2.39 Å and 1 Al at 2.89 Å. One Al lies on a 4-fold site of Si, with 3 Si at 2.40 to 2.41 Å and 1 Zn at 2.89 Å. Those two atoms are 2.89 Å apart.", "relaxation_is_a_rough_one_from_an_extended_curve_in": "HISS", "relaxation_energy_eV": {"HSE06": 0.04, "DD-r²SCAN": 0.02, "HISS": 0.12}, "phonon_energy_meV": {"HSE06": 21, "DD-r²SCAN": 21, "HISS": 24}, "Huang_Rhys_factor": {"HSE06": 1.8, "DD-r²SCAN": 1.2, "HISS": 5.0}}, {"charge": -1, "net_spin_μB": 0, "structure_in_HSE06": "One Zn lies 0.36 Å from a 4-fold site of Si, with 3 Si at 2.34 Å and 1 Al at 2.87 Å. One Al lies on a 4-fold site of Si, with 3 Si at 2.41 Å and 1 Zn at 2.87 Å. Those two atoms are 2.87 Å apart.", "relaxation_energy_eV": {"HSE06": 0.07, "DD-r²SCAN": 0.04, "HISS": 0.16}, "phonon_energy_meV": {"HSE06": 26, "DD-r²SCAN": 27, "HISS": 29}, "Huang_Rhys_factor": {"HSE06": 2.9, "DD-r²SCAN": 1.6, "HISS": 5.5}}], "electron_capture": {"reaction": "Al_Si–Zn_Si(0) + e⁻ → Al_Si–Zn_Si(-1)", "centre": "neutral", "energy_released_eV": {"HSE06": 0.94, "DD-r²SCAN": 0.95, "HISS": 1.13}, "barrier_rests_on_an_extended_curve_in": "HSE06 and DD-r²SCAN", "barrier_on_the_curves_eV": {"HSE06": 1.5, "DD-r²SCAN": 1.82, "HISS": 1.23}, "Marcus's_barrier_eV": {"HSE06": "over 2.5", "DD-r²SCAN": "over 2.5", "HISS": 1.75}, "emitted_light_eV": {"HSE06": 0.87, "DD-r²SCAN": 0.9, "HISS": 0.97}, "its_width_at_0_K_eV": {"HSE06": 0.11, "DD-r²SCAN": 0.09, "HISS": 0.16}, "absorbed_light_that_frees_the_carrier_eV": {"HSE06": 0.98, "DD-r²SCAN": 0.97}, "doubts_on_the_cross_section": "In HSE06 the capture releases over three times its relaxation energy, where one vibration gives far too little, and other routes usually take over.", "direct_multiphonon_cross_section_at_300_K_cm²": {"HSE06": "under 1e-24", "DD-r²SCAN": "under 1e-24", "HISS": "under 1e-24"}, "in_HSE06": {"coupling_eV_per_u½Å": 0.0058, "coupling_taken_at": "Al_Si–Zn_Si(0)", "Sommerfeld_factor_at_300_K": 1.0}}, "hole_capture": {"reaction": "Al_Si–Zn_Si(-1) + h⁺ → Al_Si–Zn_Si(0)", "centre": "attractive", "energy_released_eV": {"HSE06": 0.19, "DD-r²SCAN": 0.2, "HISS": 0.29}, "barrier_rests_on_an_extended_curve_in": "HSE06, DD-r²SCAN and HISS", "barrier_on_the_curves_eV": {"HSE06": "0.2 to 0.4, by where the extension begins", "DD-r²SCAN": 0.52, "HISS": 0.08}, "Marcus's_barrier_eV": {"HSE06": 0.08, "DD-r²SCAN": 0.21, "HISS": 0.04}, "emitted_light_eV": {"HSE06": 0.16, "DD-r²SCAN": 0.18}, "its_width_at_0_K_eV": {"HSE06": 0.05, "DD-r²SCAN": 0.05}, "absorbed_light_that_frees_the_carrier_eV": {"HSE06": 0.27, "DD-r²SCAN": 0.25, "HISS": 0.45}, "doubts_on_the_cross_section": "An attractive centre often captures much faster through its hydrogen-like states. A value over 7.5e-14 cm² passes what s-wave scattering allows at 300 K, so it only shows that the capture is very fast.", "direct_multiphonon_cross_section_at_300_K_cm²": {"DD-r²SCAN": 7e-16, "HISS": 1.2e-13}, "its_range_among_the_hybrids_in_decades": 2.2, "in_HSE06": {"coupling_eV_per_u½Å": 0.059, "coupling_taken_at": "Al_Si–Zn_Si(0)", "Sommerfeld_factor_at_300_K": 6.9}}, "agreement_between_methods": {"the_level_lies": {"in the gap's lower half": "HSE06, DD-r²SCAN and HISS"}, "the_lower_barrier_on_the_curves_is": {"the hole's": "DD-r²SCAN and HISS"}, "the_electron's_capture_is": {"inverted": "HSE06, DD-r²SCAN and HISS"}, "the_hole's_capture_is": {"inverted": "HSE06, DD-r²SCAN and HISS"}, "range_of_λ_among_the_hybrids_as_percent_of_its_mean": 138}, "atoms_in_HSE06": {"orbital_that_takes_the_carrier": "By Löwdin's projections at x = 0.5 and one k-point, which can make like atoms differ, it has 16% on Si3 (mostly p) and 16% on Si2 (mostly p), and 26% on the half of the atoms that is furthest from the defect.", "bonds_and_near_distances_that_change_most_Å_from_0_to_-1": ["Si3–Zn1 2.393 → 2.336", "Si2–Zn1 2.391 → 2.336", "Zn1–Al1 2.894 → 2.866", "Si10–Si8 2.360 → 2.339", "Si9–Si7 2.360 → 2.339", "Si2–Si7 2.350 → 2.330"], "columns": "atom | place at x = 0, in Å from the defect's middle | move to x = 1, in Å | moments at x = 0 and 1, in μB", "nearest_atoms": ["Zn1 | -0.81 0.85 -0.85 | -0.04 -0.01 0.01 | 0.11 0.00", "Al1 | 0.81 -0.85 0.85 | -0.01 0.02 -0.02 | 0.01 0.00", "Si1 | 0.84 2.00 -2.00 | -0.02 -0.02 0.02 | 0.01 0.00", "Si2 | -2.06 -0.85 -1.98 | 0.06 0.00 0.00 | 0.12 0.00", "Si3 | -2.06 1.98 0.85 | 0.06 0.00 0.00 | 0.13 0.00", "Si4 | -0.77 -2.12 2.12 | 0.00 0.01 -0.01 | 0.00 0.00", "Si5 | 2.10 0.74 2.12 | -0.01 0.00 0.00 | 0.02 0.00", "Si6 | 2.10 -2.12 -0.74 | -0.01 0.00 0.00 | 0.02 0.00", "Si7 | -0.64 -2.12 -3.35 | -0.02 -0.02 -0.03 | 0.03 0.00", "Si8 | -0.64 3.35 2.12 | -0.02 0.03 0.02 | 0.03 0.00", "Si9 | -2.01 -3.47 -4.71 | 0.00 -0.02 -0.02 | 0.02 0.00", "Si10 | -2.01 4.71 3.47 | 0.00 0.02 0.02 | 0.02 0.00"]}, "curves_in_HSE06": {"columns": "x | Q in u½Å | the cell's energy in eV above its own minimum, of Al_Si–Zn_Si(0) | of Al_Si–Zn_Si(-1). Brackets mark a point that the curve leaves out, as one charge's electrons are changing their state there or before it, and a dash one that wasn't obtained.", "points": ["-6.53 | -6.40 | 2.578 | (3.731)", "-4.77 | -4.68 | 1.391 | 2.306", "-3.17 | -3.11 | 0.608 | 1.247", "-1.78 | -1.74 | 0.183 | 0.566", "0.00 | 0.00 | 0.000 | 0.075", "0.25 | 0.24 | 0.003 | 0.042", "0.50 | 0.49 | 0.011 | 0.019", "0.75 | 0.73 | 0.022 | 0.005", "1.00 | 0.98 | 0.038 | 0.000", "2.36 | 2.31 | (0.215) | 0.141", "3.81 | 3.73 | – | 0.599", "5.31 | 5.20 | – | 1.392", "6.92 | 6.77 | – | 2.582"]}, "host_crystal": {"primitive_cell_Å": ["0.0000 2.7221 -2.7221", "-2.7221 -2.7221 0.0000", "0.0000 2.7221 2.7221"], "supercell_matrix": [[-3, -6, -3], [-3, 0, 3], [-3, 0, -3]], "nearest_image_Å": 16.3, "means_over_directions_in_HSE06": {"optical_permittivity": 11.22, "static_permittivity": 11.2}, "masses_of_one_band_and_valley_in_HSE06": {"electron": {"density_of_states": 0.32, "harmonic_mean": 0.26}, "hole": {"density_of_states": 0.57, "harmonic_mean": 0.22}}}, "notes_on_the_results": {"notes_with_values_in_HSE06_unless_they_name_another_method": ["In DD-r²SCAN part of the carrier's orbital lies far from the defect's middle, so its values may depend on the cell's size.", "In r²SCAN a carrier spread over the cell on relaxing, so there are no values."]}, "run_times": ["HSE06 relaxation and search for lower electronic states in our DFT code, 3 runs (216 atoms): 27 to 40 s each on one H100.", "HSE06 in our DFT code: both charges' relaxations, the points of both curves, and the searches for lower electronic states (216 atoms): 285 s on one H100.", "HSE06 relaxation of the perfect supercell, and band edges in the primitive cell, in our DFT code (216 atoms): 23 s on one H200.", "HSE06 electron–phonon couplings with the band edges in our DFT code (216 atoms): 172 s on one H100.", "DD-r²SCAN in our DFT code: both charges' relaxations, the points of both curves, and the searches for lower electronic states (216 atoms): 417 s on one H100.", "DD-r²SCAN relaxation of the perfect supercell, and band edges in the primitive cell, in our DFT code (216 atoms): 19 s on one H200.", "HISS in our DFT code: both charges' relaxations, the points of both curves, and the searches for lower electronic states (216 atoms): 326 s on one H100.", "HISS relaxation of the perfect supercell, and band edges in the primitive cell, in our DFT code (216 atoms): 29 s on one H100.", "r²SCAN in our DFT code: both charges' relaxations, the points of both curves, and the searches for lower electronic states (216 atoms): 1,703 s on 32 vCPUs (AMD EPYC).", "r²SCAN relaxation of the perfect supercell, and band edges in the primitive cell, in our DFT code (216 atoms): 34 s on 32 vCPUs (AMD EPYC)."]}